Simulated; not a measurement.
{"series": "the reactions of one O vacancy (at O98, a vacancy of O) in a stack of amorphous Al₂O₃ on amorphous SiO₂, by the reagent", "what_changes": "the reagent", "about": "These values are gathered from the members' own records, and the series may have further members that aren't given here. A pair of members is compared in the methods that have both. The methods disagree on it if two put it in opposite orders, each by more than any stated margin, and it's otherwise too close to tell if one is within that margin. Signs are counted likewise. A percentage is null where the mean size is within the margin. Agreement between methods doesn't show that they're right.", "quantities": [{"quantity": "the barrier from the start, in eV", "methods_and_checks": ["Plane-wave PAW DFT, with waves that fade out about a cutoff of 510 eV and end at 561, the one k-point (¼, ¼, ¼) and 0.01 eV of Gaussian smearing. A learned potential proposed each route, and r²SCAN and HSE06 each relaxed its ends and its elastic band, unless a member's note says otherwise. The other hybrids are single points on HSE06's path, and the other functionals on r²SCAN's. Each member has its own lowest route, so the partner atoms can differ, as well as what the series changes. A route has a start and an end. Each is this route's own local minimum, with the reactants or the products side by side, and their lowest form can lie well under it. Against 10 measured activation energies of H₂'s reaction with dangling bonds and of the H's loss, with zero-point terms, HSE06 was 0.35 eV off on average (16% of their size). That missed our marks, but beat predicting no change between like cases. The others' mean misses were: HISS 0.36 eV (17%), r²SCAN 0.39 eV (18%). At the Si and Ge of a channel, its barriers counted from H₂ in the gas were on average 0.33 eV too low (21%), and its energies to free an H atom 0.48 eV too high (18%). Some of the measured barriers count from H₂ dissolved in the oxide, which could move that first error by 0.1 eV (6%) either way. Those are all in Si, SiGe, SiC or SiO₂, and no other material's, passivant's or step's energy was checked."], "members": [{"member": "H that leaves", "note": "The step is H in the O vacancy → the vacancy + H on a nearby anion, in a cell of charge +1. In r²SCAN another route's end, with the products placed otherwise, lies 0.72 eV under this one's, so the barrier from there is that much higher.", "HSE06": 2.97, "HISS": 3.25, "r²SCAN": 3.0}, {"member": "a proton that strips its H", "note": "The step is H in the O vacancy + H on a nearby anion → the vacancy + H₂, in a cell of charge +2. In HSE06 and r²SCAN the program warned that an end may lie above its minimum, which would make the barrier from it too low. In HSE06 and r²SCAN an atom over 5 Å away moves by over 0.4 Å between the ends, so the energies may include a change in the stack itself. In HSE06 the path dips at least 0.09 eV under its start on that side of the top, so the barrier from that dip is higher. In r²SCAN another route's start, with the reactants placed otherwise, lies 0.81 eV under this one's, so the barrier from there is that much higher.", "HSE06": 0.98, "HISS": 1.03, "r²SCAN": 0.99}], "agreement": {"margin": 0.05, "all methods": {"on_each_member's_sign": {"agree": 2, "disagree": 0}, "on_each_pair's_order": {"agree": 1, "disagree": 0}}, "HISS against HSE06": {"on_each_member's_sign": {"agree": 2, "disagree": 0}, "on_each_pair's_order": {"agree": 1, "disagree": 0}, "mean_difference": 0.165, "mean_absolute_difference_as_percent_of_the_mean_size": 8.4, "mean_absolute_difference_in_changes_between_members_as_percent_of_their_mean_size": 11.6}, "r²SCAN against HSE06": {"on_each_member's_sign": {"agree": 2, "disagree": 0}, "on_each_pair's_order": {"agree": 1, "disagree": 0}, "mean_difference": 0.02, "mean_absolute_difference_as_percent_of_the_mean_size": 1.0, "mean_absolute_difference_in_changes_between_members_as_percent_of_their_mean_size": 1.0}}}, {"quantity": "the reverse barrier, in eV", "methods_and_checks": ["Plane-wave PAW DFT, with waves that fade out about a cutoff of 510 eV and end at 561, the one k-point (¼, ¼, ¼) and 0.01 eV of Gaussian smearing. A learned potential proposed each route, and r²SCAN and HSE06 each relaxed its ends and its elastic band, unless a member's note says otherwise. The other hybrids are single points on HSE06's path, and the other functionals on r²SCAN's. Each member has its own lowest route, so the partner atoms can differ, as well as what the series changes. A route has a start and an end. Each is this route's own local minimum, with the reactants or the products side by side, and their lowest form can lie well under it. Against 10 measured activation energies of H₂'s reaction with dangling bonds and of the H's loss, with zero-point terms, HSE06 was 0.35 eV off on average (16% of their size). That missed our marks, but beat predicting no change between like cases. The others' mean misses were: HISS 0.36 eV (17%), r²SCAN 0.39 eV (18%). At the Si and Ge of a channel, its barriers counted from H₂ in the gas were on average 0.33 eV too low (21%), and its energies to free an H atom 0.48 eV too high (18%). Some of the measured barriers count from H₂ dissolved in the oxide, which could move that first error by 0.1 eV (6%) either way. Those are all in Si, SiGe, SiC or SiO₂, and no other material's, passivant's or step's energy was checked."], "members": [{"member": "H that leaves", "note": "The step is H in the O vacancy → the vacancy + H on a nearby anion, in a cell of charge +1. In r²SCAN another route's end, with the products placed otherwise, lies 0.72 eV under this one's, so the barrier from there is that much higher.", "HSE06": 0.46, "HISS": 0.51, "r²SCAN": 0.34}, {"member": "a proton that strips its H", "note": "The step is H in the O vacancy + H on a nearby anion → the vacancy + H₂, in a cell of charge +2. In HSE06 and r²SCAN the program warned that an end may lie above its minimum, which would make the barrier from it too low. In HSE06 and r²SCAN an atom over 5 Å away moves by over 0.4 Å between the ends, so the energies may include a change in the stack itself. In HSE06 the path dips at least 0.09 eV under its start on that side of the top, so the barrier from that dip is higher. In r²SCAN another route's start, with the reactants placed otherwise, lies 0.81 eV under this one's, so the barrier from there is that much higher.", "HSE06": 1.04, "HISS": 1.13, "r²SCAN": 1.06}], "agreement": {"margin": 0.05, "all methods": {"on_each_member's_sign": {"agree": 2, "disagree": 0}, "on_each_pair's_order": {"agree": 1, "disagree": 0}}, "HISS against HSE06": {"on_each_member's_sign": {"agree": 2, "disagree": 0}, "on_each_pair's_order": {"agree": 1, "disagree": 0}, "mean_difference": 0.07, "mean_absolute_difference_as_percent_of_the_mean_size": 9.3, "mean_absolute_difference_in_changes_between_members_as_percent_of_their_mean_size": 6.9}, "r²SCAN against HSE06": {"on_each_member's_sign": {"agree": 2, "disagree": 0}, "on_each_pair's_order": {"agree": 1, "disagree": 0}, "mean_difference": -0.05, "mean_absolute_difference_as_percent_of_the_mean_size": 9.3, "mean_absolute_difference_in_changes_between_members_as_percent_of_their_mean_size": 24.1}}}, {"quantity": "the reaction energy, in eV", "methods_and_checks": ["Plane-wave PAW DFT, with waves that fade out about a cutoff of 510 eV and end at 561, the one k-point (¼, ¼, ¼) and 0.01 eV of Gaussian smearing. A learned potential proposed each route, and r²SCAN and HSE06 each relaxed its ends and its elastic band, unless a member's note says otherwise. The other hybrids are single points on HSE06's path, and the other functionals on r²SCAN's. Each member has its own lowest route, so the partner atoms can differ, as well as what the series changes. A route has a start and an end. Each is this route's own local minimum, with the reactants or the products side by side, and their lowest form can lie well under it. Against 10 measured activation energies of H₂'s reaction with dangling bonds and of the H's loss, with zero-point terms, HSE06 was 0.35 eV off on average (16% of their size). That missed our marks, but beat predicting no change between like cases. The others' mean misses were: HISS 0.36 eV (17%), r²SCAN 0.39 eV (18%). At the Si and Ge of a channel, its barriers counted from H₂ in the gas were on average 0.33 eV too low (21%), and its energies to free an H atom 0.48 eV too high (18%). Some of the measured barriers count from H₂ dissolved in the oxide, which could move that first error by 0.1 eV (6%) either way. Those are all in Si, SiGe, SiC or SiO₂, and no other material's, passivant's or step's energy was checked."], "members": [{"member": "H that leaves", "note": "The step is H in the O vacancy → the vacancy + H on a nearby anion, in a cell of charge +1. In r²SCAN another route's end, with the products placed otherwise, lies 0.72 eV under this one's, so the barrier from there is that much higher.", "HSE06": 2.5, "HISS": 2.74, "r²SCAN": 2.66}, {"member": "a proton that strips its H", "note": "The step is H in the O vacancy + H on a nearby anion → the vacancy + H₂, in a cell of charge +2. In HSE06 and r²SCAN the program warned that an end may lie above its minimum, which would make the barrier from it too low. In HSE06 and r²SCAN an atom over 5 Å away moves by over 0.4 Å between the ends, so the energies may include a change in the stack itself. In HSE06 the path dips at least 0.09 eV under its start on that side of the top, so the barrier from that dip is higher. In r²SCAN another route's start, with the reactants placed otherwise, lies 0.81 eV under this one's, so the barrier from there is that much higher.", "HSE06": -0.06, "HISS": -0.1, "r²SCAN": -0.07}], "agreement": {"margin": 0.05, "all methods": {"on_each_member's_sign": {"agree": 2, "disagree": 0}, "on_each_pair's_order": {"agree": 1, "disagree": 0}}, "HISS against HSE06": {"on_each_member's_sign": {"agree": 2, "disagree": 0}, "on_each_pair's_order": {"agree": 1, "disagree": 0}, "mean_difference": 0.1, "mean_absolute_difference_as_percent_of_the_mean_size": 10.9, "mean_absolute_difference_in_changes_between_members_as_percent_of_their_mean_size": 10.9}, "r²SCAN against HSE06": {"on_each_member's_sign": {"agree": 2, "disagree": 0}, "on_each_pair's_order": {"agree": 1, "disagree": 0}, "mean_difference": 0.075, "mean_absolute_difference_as_percent_of_the_mean_size": 6.6, "mean_absolute_difference_in_changes_between_members_as_percent_of_their_mean_size": 6.6}}}]}